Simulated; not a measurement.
{"formula": "NaUI4Br2", "space_group": "C2", "property": "refractive index and optical absorption", "method": {"name": "r²SCAN+U by independent particles, moved to HSE06's gap, without excitons, local fields, phonons or spin–orbit coupling", "program": "dft", "known_error": "We have no test on magnets, and in our tests on 54 other crystals with direct gaps over 1.2 eV, it missed the refractive index measured below the gap by 3% on average."}, "notes": ["Spin–orbit coupling, which is left out, splits a partly filled f shell, and may change the gap and this spectrum markedly.", "The onsets share the error of HSE06's gap. We have no test on such magnets, and in our tests on four magnetic dioxides of actinides HSE06 missed the measured gap by 0.3 eV on average.", "The remaining notes are on the crystal's structure and ground state.", "The ground state's moments on uranium are the spins alone, without the orbital moments that spin–orbit coupling brings. The real moments on uranium, and their order, may be quite different, or they may vanish.", "In our tests on UO₂, CeO₂ and CeF₃, the gap in r²SCAN+U was about 1 to 3 eV too narrow (against the measured gaps in Chen and Kaltsoyannis, J. Phys. Chem. C 126, 11426, 2022; Lukens et al., Chemical Science, 2023; and Itoh et al., Journal of Luminescence, 2009).", "With spin–orbit coupling a gap in r²SCAN+U is usually too narrow, so it needn't be nearer the real one than the gap without.", "r²SCAN+U can choose the wrong magnetic order, or give one to a crystal that really has none."], "values": {"refractive_index_at_long_wavelengths": 2.08, "electronic_permittivity": 4.32, "refractive_index_at_589_nm": 2.68, "refractive_index_at_589_nm_by_polarisation": {"along b": 2.54, "at 46° from c": 2.66, "at 24° from a": 2.84}, "birefringence_at_long_wavelengths": 0.085, "birefringence_at_589_nm": 0.3, "abbe_number": null, "onset_of_direct_absorption_at_1_per_μm_eV": 2.02, "onset_above_band_gap_eV": 0.06, "onset_of_direct_absorption_at_10_per_μm_eV": 2.13, "direct_absorption_at_589_nm_per_μm": 7.2, "efficiency_of_an_ideal_solar_cell_0.5_μm_thick_by_direct_absorption_percent": 21.7}, "structure": {"cell": {"a": 7.607, "b": 12.643, "c": 7.529, "beta": 111.85}, "sites": [["Na", "2a", 0, 0, 0], ["U", "2b", 0, 0.1951, 0.5], ["I", "4c", 0.2371, 0.1919, 0.2695], ["I", "4c", 0.2462, 0.0294, 0.7443], ["Br", "4c", 0.2245, 0.3444, 0.7293]], "relaxed_in": "r²SCAN+U (U = 1 eV on uranium)", "starting_structure": "a calculated one, made by putting other elements into a structure from the Materials Project or the Crystallography Open Database and relaxing it with the learned potential PET-OMat"}, "ground_state": {"method": "r²SCAN+U", "program": "dft", "energy_above_hull_meV_per_atom": 46, "magnetic_order": "antiferromagnetic"}, "notes_on_the_results": {"notes": ["Every transition is moved up by 0.77 eV, which makes the least direct gap 1.99 eV, as in HSE06. The band gap in HSE06 is 1.96 eV, and without phonons nothing is absorbed between the two.", "The transition across r²SCAN+U's least direct gap is weak: its Kane energy 2|p|²/m is 0.01 eV, as a mean over polarisations. No transition at that point up to 3.0 eV higher has a mean Kane energy of 1 eV.", "The polarisations' onsets lie close together: their spread, from where one reaches 1 per μm to where all do, is 0.04 eV.", "Up to 9 eV, the mean ε₂, smoothed by 0.1 eV, has 5 peaks, of which the lowest in energy and the most prominent are 2.3 at 2.2 eV, 2.7 at 3.3 eV, 3.3 at 5.1 eV and 3.7 at 6.0 eV.", "Light of 589 nm lies above the direct gap, so the index there is the real part of a complex one, which we haven't tested and which can change fast with the wavelength. The mean index doesn't rise from 656 nm to 486, where it is 2.36 and 2.10, so it has no Abbe number.", "Sunlight (AM1.5G) offers 15.5 mA/cm² above the band gap of 1.96 eV, of which a film 500 nm thick on a mirror, with no reflection at its front, absorbs 14.2. With only the radiative loss of a perfect absorber with that gap, a film's efficiency would be 21.7%.", "In a magnet one shift for all transitions is crude, and those within an ion's own shell, which colour many such crystals, are missing. With uranium, spin–orbit coupling could lower the edge by anything from almost nothing to about 1.2 eV, and no value from this spectrum is corrected for that. If p, d or f levels of uranium and I form a band edge, spin–orbit coupling mixes them, which can brighten a weak or forbidden transition, though not one that parity forbids. r²SCAN+U misplaces the f levels of uranium, so the transitions from or to them are unreliable."]}, "run_times": {"this_property": ["HSE06 single point with band energies, 2 runs (16 atoms, 12 k-points, bands at 7 k-points, spin-polarised): 11 to 13 min each on 32 vCPUs (Intel Xeon).", "PBEsol+U single point, 3 runs (16 atoms, 4 k-points, spin-polarised): 13 s to 2.9 min each on 4 vCPUs (Intel Xeon), summing to 3.6 min.", "PBEsol+U search for the lowest filling of the orbitals (16 atoms, 4 k-points, spin-polarised, light settings): 4.7 min on 4 vCPUs (Intel Xeon).", "r²SCAN+U single point with independent-particle optics, 2 runs (16 atoms, 75 k-points, spin-polarised): 4.0 min (1 k-point for the optics, 53 empty bands) and 32 min (135 empty bands, k·p interpolation between the k-points) on 16 vCPUs (Intel Xeon).", "Together these used 23 vCPU-hours."]}}